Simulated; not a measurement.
{"step": "CH2CHCH2* → CH2CCH2* + H*", "face": "Ru(0001)", "about": "Part of a network of reactions for the thermal atomic layer deposition of Ru on itself. The slab was cut from the crystal at rev-vdW-DF2's lattice (a = 2.711, c = 4.276 Å), and is 6.4 Å thick, with its lowest 50% of atoms held. In rev-vdW-DF2's tests of this slab with Cl, CO and an adatom, a finer k-mesh than the energies' moved an energy of adsorption by up to 0.01 eV (0.5%), a wider cell (where the site was the same) by 0.01 eV (0.6%), and more held layers by 0.07 eV (3.3%), where the percentages are of those energies' mean size.", "method": "Plane-wave PAW DFT in our DFT code. rev-vdW-DF2 made the structures and vibrations, from starts that learned potentials proposed, and r²SCAN+rVV10, optB88-vdW and RPBE are single points on those structures. optB88-vdW is close kin to rev-vdW-DF2, so their agreement shows little, and RPBE has no dispersion, so it binds large fragments too weakly. A star marks what is adsorbed. Each fragment is alone in its cell on a clean face, where a film that grows is crowded and rough. Energies are electronic, with no zero-point energy unless they say so. The slab is Ru64, with its lowest 32 atoms held, in a cell of 1.02 nm² by 22.5 Å, with a dipole correction. Its k-mesh is 2×2 shifted for structures and 3×3 shifted for energies, which are extrapolated from a Gaussian smearing of 0.2 eV. Each energy had a search for lower electronic states. rev-vdW-DF2's also tested for a magnet, and the other methods have spin only where it found one. Wavenumbers are with the slab held still, so by the reduced mass the stretch of a bond to one of its atoms is too low, by up to about half where that atom is much the lighter. Reactants and products are each at their lowest found, and apart, from runs that aren't among those timed here. Atoms count as bonded within 1.22 times the sum of their covalent radii plus 0.1 Å, and hollows of different stacking aren't told apart.", "search": "The learned potential PET-MAD began 18 scans and 40 guesses with the bonds half made, and refined the lowest, which it also tried at 24 other places. Another learned potential climbed from 32 copies of the lowest tops. DFT tried 2 of the lowest paths, and a lower one may exist. Moves between sites and conformers are taken to be faster than the step. One calculator jumped between all these structures, which is the likely cause of any warning on its trajectory's energy.", "known_errors": ["Against 15 barriers of small molecules on Ru, Rh, Ir and NiAl, derived from measurements (three are those of functionals that match molecular beams, one of them RPBE), the mean absolute error was 0.41 eV (46% of the mean size) in rev-vdW-DF2, 0.50 (55%) in r²SCAN+rVV10, 0.35 (39%) in optB88-vdW and 0.16 (18%) in RPBE. On average rev-vdW-DF2 put the 7 from the gas 0.56 eV (77%) too low, the 5 splittings on the surface 0.29 eV (31%) too low and the 3 recombinations 0.28 eV (22%) too high. In rev-vdW-DF2, 29 differences between them of over 0.2 eV (0.87 on average) were 58% off, and 86% had the right sign. So rev-vdW-DF2 missed our pass mark (0.2 eV and 25%, with differences under 50% off and 85% right in sign). RPBE met it. Trends between faces are barely tested. No measured case had a halogen, a precursor or a large ligand, or was on Mo or a silicide.", "A random 162 steps were searched again on PET-MAD alone, about three times as hard and from another seed. In rev-vdW-DF2 its top was over 0.1 eV lower (about 14% of a typical barrier) in 24, and that much higher in 11. Only 10 of the lower ones were converged saddles that lead to the products, and those were at most 0.5 eV lower.", "As a test of the program alone, VASP made r²SCAN+rVV10 single points on the same structures for 1099 steps of smaller fragments without spin. Its barriers differed from our DFT code's by a mean 0.004 eV (0.6% of their mean size), and by at most 0.03."], "outcome": "The top is a saddle that was converged on DFT's forces, with a negative curvature along its mode. DFT relaxations from its two sides gave the structures before and after it. Those could stop at 0.05 eV/Å, so either may be a shelf and no true minimum.", "top_above_the_reactants_eV": {"rev-vdW-DF2": 0.4, "r²SCAN+rVV10": 0.45, "optB88-vdW": 0.36, "RPBE": 0.32, "range": "0.13 eV, 34% of their mean size (0.09 eV without RPBE)"}, "reaction_energy_eV": {"rev-vdW-DF2": -0.11, "r²SCAN+rVV10": -0.1, "optB88-vdW": -0.12, "RPBE": -0.14, "range": "0.04 eV, 34% of their mean size (0.02 eV without RPBE)", "signs": "agree"}, "rates": {"about": "By transition-state theory, at kT/h over the highest in free energy of the top and the two sides, with no tunnelling, diffusion or count of equivalent paths. Where two fragments meet, a constant is per site, and is to be multiplied by both coverages. The adsorbate's atoms vibrate harmonically on a rigid slab, with imaginary modes and those under 50 cm⁻¹ raised to that, which understates the entropy of what is loosely bound.", "°C": [200, 300, 400], "forward": {"rev-vdW-DF2_zero_point_change_to_the_top_eV": -0.09, "rev-vdW-DF2_prefactor_over_the_top_at_300_°C_per_s": "1.0e+13", "log10_rate_constant_per_s": {"rev-vdW-DF2": [9.6, 10.3, 10.7], "r²SCAN+rVV10": [9.2, 9.9, 10.4], "optB88-vdW": [10.1, 10.7, 11.1], "RPBE": [10.5, 11.0, 11.3], "range": [1.3, 1.1, 0.9], "range_without_RPBE": [0.9, 0.8, 0.7]}}, "backward": {"rev-vdW-DF2_zero_point_change_to_the_top_eV": 0.01, "rev-vdW-DF2_prefactor_over_the_top_at_300_°C_per_s": "1.1e+13", "log10_rate_constant_per_s": {"rev-vdW-DF2": [7.4, 8.4, 9.1], "r²SCAN+rVV10": [7.0, 8.1, 8.9], "optB88-vdW": [7.7, 8.7, 9.4], "RPBE": [7.9, 8.8, 9.5], "range": [0.9, 0.7, 0.6], "range_without_RPBE": [0.7, 0.6, 0.5]}}}, "in_rev-vdW-DF2": {"apart": {"CH2CHCH2*": "C to 3 Ru (×2); C to 1 Ru", "CH2CCH2*": "C to 1 Ru (×2); C to 2 Ru", "H*": "H to 3 Ru"}, "along_the_path": {"before": {"eV_against_the_top_on_the_structures_mesh": -0.41, "parting_C4–H5_Å": 1.13, "bonded": "C to 1 Ru (×2); C to 2 Ru"}, "top": {"eV_against_the_top_on_the_structures_mesh": 0.0, "parting_C4–H5_Å": 1.62, "bonded": "C to 1 Ru (×2); C to 3 Ru; H to 1 Ru"}, "after": {"eV_against_the_top_on_the_structures_mesh": -0.47, "parting_C4–H5_Å": 2.86, "bonded": "C to 1 Ru (×2); C to 3 Ru; H to 3 Ru"}}, "at_the_top": {"bonds_to_the_slab_Å": {"C1–Ru(s)": [2.17], "C4–Ru(s)": [2.08, 2.44, 2.44], "H5–Ru(s)": [1.67], "C6–Ru(s)": [2.17]}, "own_bonds_Å": {"C1–H2": 1.1, "C1–H3": 1.1, "C1–C4": 1.44, "C4–C6": 1.44, "C6–H7": 1.1, "C6–H8": 1.1}, "bader_charge_e": -0.43, "bader_charges_e": {"C1": -0.15, "H2": 0.04, "H3": 0.03, "C4": -0.22, "H5": -0.05, "C6": -0.15, "H7": 0.03, "H8": 0.04}, "work_function_eV": {"clean": 5.3, "with_it": 4.78}, "d_band_centre_of_the_bonded_atoms_when_clean_eV": -1.46, "largest_move_of_a_slab_atom_Å": 0.11, "wavenumbers_cm-1": "803i 88 186 212 368 373 449 480 542 638 665 856 915 921 945 1099 1258 1395 1399 1803 2951 2952 3022 3023", "structure_Å": "C1 0.00 0.00 2.13; H2 0.74 -0.44 2.81; H3 -0.24 1.04 2.39; C4 -1.11 -0.83 1.74; H5 -2.51 -0.02 1.75; C6 -1.29 -2.21 2.13; H7 -2.31 -2.52 2.38; H8 -0.54 -2.64 2.81; Ru(s) 0.51 -0.17 0.04; Ru(s) -2.23 -0.18 0.11; Ru(s) -0.87 -2.56 0.04"}}, "run_times": ["a search for a fragment's poses with the learned potential PET-MAD (72 atoms): 313 s on 16 vCPUs (AMD EPYC).", "a search for a step's saddles with the learned potential PET-MAD (72 atoms): 706 s on 16 vCPUs (AMD EPYC).", "rev-vdW-DF2 search for a saddle and its ends in our DFT code, with the learned potential PET-MAD choosing the steps (72 atoms): 448 s on 16 vCPUs (AMD EPYC).", "rev-vdW-DF2 relaxation of a slab in our DFT code (64 atoms): 29 s on 16 vCPUs (AMD EPYC).", "rev-vdW-DF2 single point on a slab in our DFT code, with a search for lower electronic states, 3 runs (64 to 72 atoms): 16 to 310 s each on 16 vCPUs (AMD EPYC).", "r²SCAN+rVV10 single point on a slab in our DFT code, with a search for lower electronic states, 2 runs (64 to 72 atoms): 130 to 178 s each on 16 vCPUs (AMD EPYC, Intel Xeon).", "optB88-vdW single point on a slab in our DFT code, with a search for lower electronic states, 2 runs (64 to 72 atoms): 32 to 55 s each on 16 vCPUs (AMD EPYC).", "RPBE single point on a slab in our DFT code, with a search for lower electronic states, 2 runs (64 to 72 atoms): 24 to 54 s each on 16 vCPUs (AMD EPYC).", "searches for saddles and their ends with a learned potential, and not DFT (72 atoms): 5 s on one shared H100.", "rev-vdW-DF2 force constants of an adsorbate by finite differences in our DFT code, 2 runs (72 atoms): 445 to 528 s each on 16 vCPUs (AMD EPYC, Intel Xeon)."]}